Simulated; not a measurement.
{"formula": "YCuBi2", "space_group": "P4/nmm", "property": "orbital make-up of the electronic states", "method": {"name": "r²SCAN+rVV10, with Löwdin's projections of the states", "program": "our DFT code", "known_error": "In our tests on 61 crystals, our DFT code and VASP agreed within 0.05 eV on a centre and 1 point on a share nine times in ten, but another choice of orbitals often changes a share by 10 to 60% of itself, and typically moves a centre by 0.1 eV, or by 0.3 for an early metal's d and 0.7 for a metal's p."}, "notes": ["Our DFT code projects the states on free atoms' orbitals, made orthogonal by Löwdin's method, and our own script averages over energy, so counts and shares are approximate.", "A shell's centre is the mean energy of the middle 80% of its filled states, over all its element's atoms, and its marks are the means around their 10% and 90% points. Its count includes its share of the bonds, so a formally empty shell has one too.", "Energies are from the Fermi level, and states are counted down to −12 eV, or −17 for Y 4d, Bi 6s and Bi 6p. A shell may have gaps between its marks, so its centre is a mean and needn't be a level. Weight in a distant band can pull a mark far out, and the centre too.", "Densities of states are of both spins, and are converged to about 5%, except beside narrow peaks and in dips. Those at the Fermi level are averaged over about 0.1 eV, so beside a steep edge they take in its tail.", "The rest of the states lies in shells that aren't named, such as most elements' outer s, or in no orbital, as between the atoms. Most metals' empty p shells aren't projected on, so their neighbours' counts and shares take in part of that weight.", "The d shell of Y is wide enough to take in part of the neighbours' states, so its weight in the filled states and at the Fermi level can be too high.", "These states are calculated without spin–orbit coupling, which would split Bi 6p."], "values": {"filled_shells": {"Y 4d": {"electrons_per_atom": 2.2, "centre_eV": -2.69, "lower_mark_eV": null, "upper_mark_eV": -0.7}, "Cu 3d": {"electrons_per_atom": 9.8, "centre_eV": -3.36, "lower_mark_eV": -4.1, "upper_mark_eV": -2.4}, "Bi 6s": {"electrons_per_atom": 1.7, "centre_eV": -11.36, "lower_mark_eV": -12.6, "upper_mark_eV": -6.5}, "Bi 6p": {"electrons_per_atom": 3.6, "centre_eV": -3.19, "lower_mark_eV": -5.9, "upper_mark_eV": -0.9}}, "states_at_the_fermi_level_per_eV_per_atom": 0.29, "mean_states_per_eV_per_atom_in_ranges_from_the_fermi_level": {"−1.5 to 0 eV": 0.41, "−0.3 to 0 eV": 0.26, "0 to 0.3 eV": 0.28, "0 to 1.5 eV": 0.39}, "shares_at_the_fermi_level_percent": {"Bi 6p": 59, "Y 4d": 24, "Cu 3d": 5, "Bi 6s": 4, "the rest": 7}, "states_at_the_fermi_level_per_eV_per_atom_of_its_element": {"Y 4d": 0.28, "Cu 3d": 0.062, "Bi 6s": 0.025, "Bi 6p": 0.35}}, "structure": {"origin_choice": 2, "cell": {"a": 4.482, "c": 9.66}, "sites": [["Y", "2c", 0.25, 0.25, 0.2387], ["Cu", "2a", 0.75, 0.25, 0], ["Bi", "2b", 0.75, 0.25, 0.5], ["Bi", "2c", 0.25, 0.25, 0.8371]], "relaxed_in": "r²SCAN+rVV10", "starting_structure": "a calculated one from the Open Quantum Materials Database"}, "ground_state": {"method": "r²SCAN+rVV10", "program": "our DFT code", "energy_above_hull_meV_per_atom": 77, "magnetic_order": "none"}, "notes_on_the_results": {"notes": ["Part of Y 4d lies far down, among the s bands, which pull its lower mark down to −8.6 eV, so that isn't given as a value.", "Within 1.5 eV of the Fermi level the density of states, per eV and atom and averaged over about 0.1 eV, is highest (1.14) at the upper end of that range. Within 1.5 eV of the Fermi level it is lowest (0.16) at +0.75 eV."]}, "run_times": {"this_property": ["Our DFT code, r²SCAN+rVV10 single point with density of states (8 atoms, 256 k-points, 1,575-point k-mesh for the density of states): 10 s on 16 vCPUs (AMD EPYC)."]}}